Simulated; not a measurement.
{"formula": "Pd3AuAs8", "space_group": "R-3", "property": "relaxed structure and formation energy", "method": {"name": "r²SCAN", "program": "dft", "known_error": "On compounds other than oxides and halides in our tests, it missed measured formation enthalpies by 0.06 eV per atom and volumes by 1.6% on average. Its competing phases and elements may have used any of our builds. Put on one zero, their energies agreed within 0.13 meV per atom in nine of ten, but about one magnetic run in fifty ended in another state."}, "notes": ["A learned potential took the relaxation's first steps, and DFT finished it. No distortion of lower symmetry was looked for, except any that an order of spins or orbitals brings, so the crystal may be unstable against one.", "The values with spin–orbit coupling rest on a further run, with no atom moved. All the others leave it out.", "The hull is built from a list of measured and predicted phases of these elements, in the same method. Most of those were relaxed by a learned potential and then loosely by DFT, which in a few left the potential's cell as it was.", "In our tests the cohesive energies of 22 transition metals missed by 0.4 eV per atom on average, and a compound carries its elements' errors in proportion.", "The states at the Fermi level are averaged over about 0.1 eV.", "A label such as As1 counts that element's sites, in the structure's order.", "The formation energy is relative to fcc Pd (ferromagnetic in r²SCAN, unlike the real metal; the moments lower that metal by about 10 meV per Pd atom), fcc Au and black As (not its usual form).", "Our list of phases has no other structure of this formula, so none was compared."], "values": {"formation_energy_eV_per_atom": -0.261, "energy_above_hull_meV_per_atom": 8, "cohesive_energy_eV_per_atom": 3.48, "band_gap_eV": 0.0, "states_at_fermi_level_per_eV_per_atom": 0.32, "unenhanced_sommerfeld_coefficient_mJ_per_K2_per_mol_of_atoms": 0.75, "density_g_per_cm3": 8.24, "volume_Å3_per_atom": 18.73, "magnetic_order": "none", "formation_energy_with_spin_orbit_eV_per_atom": -0.267, "band_gap_with_spin_orbit_eV": 0.0, "states_at_fermi_level_with_spin_orbit_per_eV_per_atom": 0.32, "dimensions_of_bonding": 3, "is_polar": false, "nearest_neighbours_Å": {"As–As": 2.43, "Pd–As": 2.51, "Au–As": 2.59}, "neighbours": {"Pd": "6 As (2 at 2.51, 2 at 2.52 and 2 at 2.54 Å) [PdAs₆ octahedron, angles 85 to 95°]", "Au": "6 As at 2.59 Å [AuAs₆ octahedron, angles 86 to 94°]", "As1": "1 As at 2.44 Å and 3 Pd at 2.54 Å", "As2": "1 As at 2.43 Å, 2 Pd at 2.51 and 2.52 Å and 1 Au at 2.59 Å"}, "lowest_mixture_of_other_formulas": [{"formula": "PdAs2", "space_group": "Pa-3", "share_of_atoms": 0.75, "formation_energy_eV_per_atom": -0.345, "structure_is_from": "the Materials Project"}, {"formula": "Au2As3", "space_group": "C2/m", "share_of_atoms": 0.208, "formation_energy_eV_per_atom": -0.048, "structure_is_by_analogy": true}, {"formula": "As", "share_of_atoms": 0.042}], "energy_above_that_mixture_meV_per_atom": 8}, "structure": {"cell": {"a": 8.593, "c": 10.545}, "sites": [["Pd", "9d", 0.5, 0, 0.5], ["Au", "3b", 0, 0, 0.5], ["As", "6c", 0, 0, 0.1157], ["As", "18f", 0.0115, 0.2613, 0.3694]], "relaxed_in": "r²SCAN", "before_relaxation": {"source": "a calculated one, made by putting other elements into a structure from the Materials Project or the Crystallography Open Database and relaxing it with the learned potential PET-OMat", "space_group": "R-3", "cell": {"a": 8.646, "c": 10.644}, "sites": [["Pd", "9d", 0.5, 0, 0.5], ["Au", "3b", 0, 0, 0.5], ["As", "6c", 0, 0, 0.1163], ["As", "18f", 0.01, 0.2614, 0.3688]]}}, "notes_on_the_results": {"notes": ["Through its 6 As, Pd shares corners with 8 Pd (Pd–As–Pd 116 to 118°) and 4 Au. Through its 6 As, Au shares corners with 12 Pd.", "The relaxed crystal is itself among the listed phases, one built by analogy with a form of Pd₃AuSb₈.", "No lower state came from starting with parallel spins."]}, "run_times": {"relaxation_and_ground_state": ["r²SCAN single point, 5 runs (12 atoms): from 10 s (128 k-points, light settings) to 45 s (432 k-points) on 4 vCPUs, summing to 1.9 min.", "r²SCAN relaxation (12 atoms, 196 k-points, 5 steps): 19 s on 4 vCPUs (Intel Xeon 6975P-C).", "r²SCAN single point with band energies (12 atoms, 250 k-points, bands at 178 k-points): 39 s on 4 vCPUs (AMD EPYC 9R45).", "r²SCAN single point with density of states (12 atoms, 108 k-points, 864-point k-mesh for the density of states): 39 s on 4 vCPUs (Intel Xeon 6975P-C).", "r²SCAN+SOC single point with density of states (12 atoms, 108 k-points, 864-point k-mesh for the density of states): 30 s on 16 vCPUs (AMD EPYC).", "Together these used 22 vCPU-minutes."]}}